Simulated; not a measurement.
{"formula": "CsRbAgBi", "space_group": "P2_1/m", "property": "refractive index and optical absorption", "method": {"name": "r²SCAN+rVV10 by independent particles, moved to HSE06's gap, without excitons, local fields, phonons or spin–orbit coupling", "program": "dft", "known_error": "In our tests on 54 crystals with direct gaps over 1.2 eV, it missed the refractive index measured below the gap by 3% on average, while Abbe numbers were about a quarter too high, and absorption near the edge was often only half the measured."}, "notes": ["If p, d or f levels of Bi form a band edge, spin–orbit coupling mixes them, which can brighten a weak or forbidden transition, though not one that parity forbids, and can shrink the spread between polarisations.", "The onsets share the error of HSE06's gap. In our tests on 56 compounds of Tl, Pb or Bi, HSE06 without spin–orbit coupling missed the measured gap by 0.5 eV on average, and was usually too wide.", "The remaining notes are on the crystal's structure and ground state.", "The gap in r²SCAN+rVV10 is typically 20 to 30% too narrow, by our tests.", "With spin–orbit coupling a gap in r²SCAN+rVV10 is usually too narrow, so it needn't be nearer the real one than the gap without."], "caution": "Some of these results are doubtful; see the notes after them.", "values": {"refractive_index_at_long_wavelengths": 2.75, "electronic_permittivity": 7.55, "refractive_index_at_589_nm": 3.93, "refractive_index_at_589_nm_by_polarisation": {"at 31° from a": 3.17, "along b": 4.23, "at 48° from c": 4.29}, "birefringence_at_long_wavelengths": 0.442, "birefringence_at_589_nm": 1.114, "abbe_number": null, "onset_of_direct_absorption_at_1_per_μm_eV": 1.72, "onset_above_band_gap_eV": 0.29, "onset_of_direct_absorption_at_10_per_μm_eV": 2.19, "direct_absorption_at_589_nm_per_μm": 5.2, "efficiency_of_an_ideal_solar_cell_0.5_μm_thick_by_direct_absorption_percent": 22.3}, "structure": {"cell": {"a": 6.688, "b": 6.657, "c": 7.573, "beta": 106.71}, "sites": [["Cs", "2e", 0.4543, 0.25, 0.8337], ["Rb", "2e", 0.8114, 0.25, 0.5118], ["Ag", "2a", 0, 0, 0], ["Bi", "2e", 0.2353, 0.25, 0.2729]], "relaxed_in": "r²SCAN+rVV10", "starting_structure": "a calculated one from the Open Quantum Materials Database"}, "ground_state": {"method": "r²SCAN+rVV10", "program": "dft", "energy_above_hull_meV_per_atom": 0, "magnetic_order": "none"}, "notes_on_the_results": {"notes": ["Every transition is moved up by 0.20 eV, which makes the least direct gap 1.44 eV, as in HSE06. That is also its band gap.", "The transition across r²SCAN+rVV10's least direct gap, at Γ, is forbidden or nearly so: its Kane energy 2|p|²/m is under 0.01 eV. The first transition at that point whose mean Kane energy is 1 eV or more lies 0.49 eV higher.", "Some polarisation reaches 1 per μm at 1.66 eV, and at 1.97 eV all of them do, a spread of 0.31 eV. The first polarisation lies at 31° from a and the last along b, 90° apart.", "Up to 8 eV, the mean ε₂, smoothed by 0.1 eV, has a peak of 16 at 2.7 eV.", "Light of 589 nm lies above the direct gap, so the index there is the real part of a complex one, which we haven't tested and which can change fast with the wavelength. The mean index rises by 0.4008 from 656 to 486 nm, for an Abbe number of 7.4, which doesn't count, since the crystal absorbs at or near those wavelengths.", "Sunlight (AM1.5G) offers 31.4 mA/cm² above the band gap of 1.44 eV, of which a film 500 nm thick on a mirror, with no reflection at its front, absorbs 21.5. With only the radiative loss of a perfect absorber with that gap, a film's efficiency would be 22.3%.", "Spin–orbit coupling, which is left out, narrows the least direct gap by 0.11 eV, and may move the onsets by as much. A solar cell's efficiency could be far from this one."]}, "run_times": {"this_property": ["HSE06 single point with band energies (8 atoms, 48 k-points, bands at 6 k-points): 24 s on 16 vCPUs (Intel Xeon).", "r²SCAN+rVV10 single point with independent-particle optics (8 atoms, 60 k-points, 30-point k-mesh for the optics, 107 bands, k·p interpolation between the k-points): 91 s on 4 vCPUs (Intel Xeon).", "r²SCAN+rVV10 single point with independent-particle optics (8 atoms, 60 k-points, 1 k-point for the optics, 15 empty bands): 59 s on 4 vCPUs (Intel Xeon).", "Together these used 16 vCPU-minutes."]}}